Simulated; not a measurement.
{"formula": "CaPtO3", "space_group": "Cmcm", "property": "surface energy and band edges", "of": {"face": "(1 3 0)", "termination": "CaO, with 2 O at 0.31 Å beneath it as cut"}, "method": {"name": "r²SCAN on a slab, with HSE06 for the band edges that are marked so", "program": "dft", "known_error": "In our tests on ten faces, ionisation energies were on average 0.4 eV off in HSE06 and 0.8 in r²SCAN, and up to 1.1 and 1.7 too low (MgO), and seven faces' affinities 0.3 and 0.4 eV off on average, and up to 0.9 and 1.2; the surface energy is untested."}, "notes": ["The band edges are the crystal's own, and leave out the face's states in the gap.", "The cut breaks 11.9 Ca–O (2.28 to 2.48 Å) and 8.0 Pt–O (2.05 Å) bonds per nm², for the two new faces together.", "The slab is bare and stoichiometric. A learned potential (PET-OMat) chose its cut and starting positions, from which r²SCAN relaxed it, with its middle held. A reconstruction may have been missed.", "The values leave out spin–orbit coupling.", "The remaining notes are on the crystal's structure and ground state.", "The measured crystal that matches it was made under high pressure, and may be only metastable at normal pressure.", "In our tests on compounds of Rh, Ir, Pd, Pt or Au with oxygen or a halogen, the gap in r²SCAN was typically 30 to 50% narrower than HSE06's, which may itself be too wide."], "structure": {"cell": {"a": 3.142, "b": 9.892, "c": 7.35}, "sites": [["Ca", "4c", 0, 0.2496, 0.25], ["Pt", "4a", 0, 0, 0], ["O", "4c", 0, 0.9168, 0.25], ["O", "8f", 0, 0.372, 0.5473]], "relaxed_in": "r²SCAN", "starting_structure": "a measured one from the Crystallography Open Database", "slab": {"atoms": 80, "thickness_A": 18.2, "surface_cell": {"a": 6.83, "b": 7.35, "gamma": 90.0}}}, "values": {"surface_energy_J_per_m2": 1.45, "ionisation_energy_eV": 4.33, "electron_affinity_eV": 2.67, "ionisation_energy_hse06_eV": 5.2, "electron_affinity_hse06_eV": 2.11, "gap_at_face_eV": 0.54, "empty_surface_states_below_conduction_bottom_eV": 1.12, "tensile_surface_stress_averaged_over_directions_N_per_m": 2.0, "outer_atoms_move_out_from_slab_middle_A": {"Ca": -0.06, "O": 0.04}}, "ground_state": {"method": "r²SCAN", "program": "dft", "energy_above_hull_meV_per_atom": 0, "magnetic_order": "none"}, "run_times": {"this_property": ["The learned potential PET-OMat, first guess at the structure, which DFT may not use (10 atoms): 11 s on 4 vCPUs (AMD EPYC).", "The learned potential PET-OMat, screening and relaxations of candidate slabs, 3 runs (at most 128 atoms): from 52 s (1 face) to 5.3 min (13 faces) on 16 vCPUs (Intel Xeon), summing to 7.5 min.", "r²SCAN relaxation in a fixed cell, 2 runs (cell with vacuum, 5 steps): 44 s (20 atoms, 36 k-points) and 81 s (50 atoms, 9 k-points) on 4 vCPUs (Intel Xeon).", "r²SCAN single point, 3 runs: from 8 s (10 atoms, 405 k-points) to 70 s (50 atoms, 20 k-points, cell with vacuum) on 4 vCPUs (Intel Xeon), summing to 90 s.", "r²SCAN single point (20 atoms, 81 k-points, cell with vacuum): 16 s on 16 vCPUs (Intel Xeon).", "r²SCAN relaxation in a fixed cell, 5 runs (cell with vacuum): from 44 s (70 atoms, 6 k-points, 8 steps) to 95 s (80 atoms, 12 k-points, 5 steps) on 16 vCPUs, summing to 5.2 min.", "r²SCAN single point, 7 runs: from 10 s (50 atoms, 9 k-points, cell with vacuum) to 3.2 min (110 atoms, 48 k-points, cell with vacuum) on 16 vCPUs, summing to 7.9 min.", "r²SCAN single point, 3 runs: from 16 s (10 atoms, 112 k-points) to 1.8 min (30 atoms, 28 k-points, cell with vacuum) on 4 vCPUs (Intel Xeon), summing to 2.7 min.", "r²SCAN single point with band energies, 2 runs (cell with vacuum): 56 s (80 atoms, 20 k-points, bands at 16 k-points) and 70 s (30 atoms, 81 k-points, bands at 47 k-points) on 16 vCPUs.", "r²SCAN single point with band energies, 2 runs (10 atoms, bands at 1 k-point): 11 s (96 k-points) and 11 s (81 k-points) on 4 vCPUs (Intel Xeon).", "HSE06 single point with band energies (10 atoms, 96 k-points, bands at 4 k-points): 12 s on 16 vCPUs (AMD EPYC).", "HSE06 single point, 3 runs (cell with vacuum): from 74 s (20 atoms, 36 k-points) to 4.7 min (70 atoms, 9 k-points) on 16 vCPUs (Intel Xeon), summing to 8.3 min.", "Together these used 8.9 vCPU-hours.", "These runs were for 3 cuts of its faces together."]}}